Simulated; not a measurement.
{"formula": "Au12Zn6In", "space_group": "R-3", "property": "relaxed structure and formation energy", "method": {"name": "r²SCAN", "program": "dft", "known_error": "On alloys and other crystals with few anions or none in our tests, it missed measured formation enthalpies by 0.05 eV per atom and volumes by 1.5% on average. Its competing phases and elements may have used any of our builds. Put on one zero, their energies agreed within 0.13 meV per atom in nine of ten, but about one magnetic run in fifty ended in another state."}, "notes": ["A learned potential took the relaxation's first steps, and DFT finished it. No distortion of lower symmetry was looked for, except any that an order of spins or orbitals brings, so the crystal may be unstable against one.", "The values with spin–orbit coupling rest on a further run, with no atom moved. All the others leave it out.", "The hull is built from a list of measured and predicted phases of these elements, in the same method. Most of those were relaxed by a learned potential and then loosely by DFT, which in a few left the potential's cell as it was.", "In our tests the cohesive energies of 22 transition metals missed by 0.4 eV per atom on average, and a compound carries its elements' errors in proportion.", "The states at the Fermi level are averaged over about 0.1 eV.", "A label such as Au1 counts that element's sites, in the structure's order.", "The formation energy is relative to fcc Au, hcp Zn and tetragonal In.", "Our list of phases has no other structure of this formula, so none was compared."], "structure": {"cell": {"a": 12.483, "c": 7.046}, "sites": [["Au", "18f", 0.0068, 0.1415, 0.3409], ["Au", "18f", 0.0593, 0.5045, 0.674], ["Zn", "18f", 0.0265, 0.7479, 0.3267], ["In", "3a", 0, 0, 0]], "relaxed_in": "r²SCAN", "before_relaxation": {"source": "a calculated one from the Alexandria database", "space_group": "R-3", "cell": {"a": 12.715, "c": 7.037}, "sites": [["Au", "18f", 0.0044, 0.1407, 0.3405], ["Au", "18f", 0.06, 0.5059, 0.6736], ["Zn", "18f", 0.0269, 0.7494, 0.3275], ["In", "3a", 0, 0, 0]]}}, "values": {"formation_energy_eV_per_atom": -0.165, "energy_above_hull_meV_per_atom": 29, "cohesive_energy_eV_per_atom": 2.92, "band_gap_eV": 0.0, "states_at_fermi_level_per_eV_per_atom": 0.25, "unenhanced_sommerfeld_coefficient_mJ_per_K2_per_mol_of_atoms": 0.6, "density_g_per_cm3": 15.04, "volume_Å3_per_atom": 16.68, "magnetic_order": "none", "formation_energy_with_spin_orbit_eV_per_atom": -0.172, "band_gap_with_spin_orbit_eV": 0.0, "states_at_fermi_level_with_spin_orbit_per_eV_per_atom": 0.26, "dimensions_of_bonding": 3, "is_polar": false, "nearest_neighbours_Å": {"Au–Zn": 2.66, "Au–In": 2.96}, "neighbours": {"Au1": "4 Zn at 2.66 to 3.10 Å, 7 Au at 2.79 to 3.13 Å and 1 In at 2.96 Å [cuboctahedron]", "Au2": "5 Zn at 2.69 to 2.87 Å, 6 Au at 2.79 to 3.13 Å and 1 In at 2.98 Å [cuboctahedron]", "Zn": "9 Au at 2.66 to 3.10 Å and 3 Zn (2 at 2.82 and 1 at 3.06 Å) [cuboctahedron]", "In": "12 Au (6 at 2.96 and 6 at 2.98 Å) [cuboctahedron]"}, "lowest_mixture_of_other_formulas": [{"formula": "Au5Zn3", "space_group": "Ibam", "share_of_atoms": 0.737, "formation_energy_eV_per_atom": -0.192, "structure_is_from": "the Materials Project"}, {"formula": "Au3Zn", "space_group": "Cmce", "share_of_atoms": 0.158, "formation_energy_eV_per_atom": -0.149, "structure_is_from": "the Materials Project"}, {"formula": "AuIn", "space_group": "Cmcm", "share_of_atoms": 0.105, "formation_energy_eV_per_atom": -0.28, "structure_is_from": "our own calculations"}], "energy_above_that_mixture_meV_per_atom": 29}, "notes_on_the_results": {"notes": ["The relaxed crystal is itself among the listed phases, one from Alexandria.", "No lower state came from starting with parallel spins."]}, "run_times": {"relaxation_and_ground_state": ["The learned potential PET-MAD, first guess at the structure, which DFT may not use (19 atoms): 13 s on 4 vCPUs (AMD EPYC).", "r²SCAN single point, 2 runs (19 atoms): 15 s (5×5×5 k-mesh, light settings) and 22 s (32 k-points, spin-polarised) on 4 vCPUs (AMD EPYC).", "r²SCAN single point, 3 runs (19 atoms): from 9 s (5×5×5 k-mesh, spin-polarised, light settings) to 13 s (7×7×7 k-mesh) on 16 vCPUs (AMD EPYC), summing to 34 s.", "r²SCAN relaxation (19 atoms, 135 k-points, 6 steps): 18 s on 16 vCPUs (AMD EPYC).", "r²SCAN single point with band energies (19 atoms, 175 k-points, bands at 146 k-points): 33 s on 16 vCPUs (AMD EPYC).", "r²SCAN single point with density of states (19 atoms, 4×4×4 k-mesh, 8×8×8 k-mesh for the density of states): 15 s on 16 vCPUs (AMD EPYC).", "r²SCAN+SOC single point with density of states (19 atoms, 4×4×4 k-mesh, 8×8×8 k-mesh for the density of states): 58 s on 16 vCPUs (Intel Xeon).", "Together these used 45 vCPU-minutes."]}}